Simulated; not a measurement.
{"formula": "Ce2Zr2O7", "space_group": "Fd-3m", "property": "magnetic ordering temperature, exchange couplings and magnons", "method": {"name": "r²SCAN+U (U = 1 eV on Ce) fit to collinear orders' energies, with a classical Monte Carlo", "program": "The DFT code and UppASD 6.0.2", "known_error": "Our tests had too few crystals with such spins to give its error."}, "notes": ["These values belong to the calculated collinear order, which may well not be the real one, and another order would have others.", "The couplings are from the energies of collinear orders, with the relaxed crystal held. 10 runs were made, in cells of up to 44 atoms. The k-meshes have 25 to 27 points. The order's distortion, which is averaged out of the structure, is left out of these runs too. It lowers the calculated order, so the model can understate that order's stability and its ordering temperature.", "The Curie–Weiss temperature is much rougher than an ordering temperature, and can have the wrong sign where couplings compete.", "With the same couplings, quantum spins S would have mean-field and Curie–Weiss temperatures (S + 1)/S times as large as these classical ones.", "With a U the couplings and magnons may still be too strong. Classical spins order too low, which can hide that in the temperature.", "The remaining notes are on the crystal's structure and ground state.", "In our tests on UO₂, CeO₂ and CeF₃, the gap in r²SCAN+U was about 1 to 3 eV too narrow (against the measured gaps in Chen and Kaltsoyannis, J. Phys. Chem. C 126, 11426, 2022; Lukens et al., Chemical Science, 2023; and Itoh et al., Journal of Luminescence, 2009).", "r²SCAN+U can choose the wrong magnetic order, or give one to a crystal that really has none."], "caution": "Some of these results are doubtful; see the notes after them.", "values": {"curie_temperature_K": null}, "structure": {"origin_choice": 2, "cell": {"a": 10.756}, "sites": [["Ce", "16c", 0, 0, 0], ["Zr", "16d", 0.5, 0.5, 0.5], ["O", "8a", 0.125, 0.125, 0.125], ["O", "48f", 0.4171, 0.125, 0.125]], "relaxed_in": "r²SCAN+U (U = 1 eV on Ce)", "starting_structure": "a calculated one from the Materials Project"}, "ground_state": {"method": "r²SCAN+U", "program": "dft", "energy_above_hull_meV_per_atom": 0, "magnetic_order": "ferromagnetic", "kind_of_order_is_decided_in_this_method": false}, "notes_on_the_results": {"notes": ["The fit is too poor for any of the figures below to be given as a value. Such a misfit comes from couplings of more than two spins, from orbitals that are filled differently in different orders, or from longer couplings than could be fitted.", "They are fitted to E = −Σ J e·e over pairs of unit vectors, so a positive J favours parallel spins. There are 4 couplings, out to 7.6 Å, which take in those of longer bonds. Of the couplings, 3 are too small to tell from none, and taken as none. The fit misses the energies by 0.02 meV per spin, where those energies span 0.27 meV per spin. The spins are Ce 1.0 μB, by the orders' net moments. Spin–orbit coupling is left out, and the functional describes the f moments of Ce badly, so what follows may be far from the truth.", "The chief couplings in meV, each with the first atom's number of such neighbours: Ce–Ce +0.06 (6 at 3.80 Å).", "All of one atom's couplings add up to: Ce +0.36 meV.", "In the model this order is stable against every small turn, so no spiral, canting or other order lies lower.", "In a classical Monte Carlo (UppASD) it orders at 0.92 K, against 1.4 K in mean field. The Curie–Weiss temperature is +1.4 K.", "Magnons, by UppASD's linear spin-wave theory without anisotropy: their band is 0.97 meV wide, and the stiffness D of ħω = Dq² is 1.7 meV Å². That is an exchange stiffness A of 0.01 pJ/m.", "The remaining notes are on the crystal's structure and ground state.", "The magnetic order is undecided, since the lowest states are too close to rank with confidence.", "An order of the f orbitals shifts atoms by up to 0.01 Å, which is averaged out in the structure that is given."]}, "run_times": {"this_property": ["r²SCAN+U single point, 3 runs (22 atoms, 3×3×3 k-mesh, spin-polarised): 42 s to 6.2 min each on 4 vCPUs (AMD EPYC), summing to 8.9 min.", "r²SCAN+U single point, 7 runs (44 atoms, spin-polarised): from 64 s (3×3×3 k-mesh) to 42 min (25 k-points) on 16 vCPUs, summing to 62 min.", "UppASD, classical Heisenberg Monte Carlo temperature scan with the model's ground state and spin waves (4 spins and 12 couplings per cell, supercells of some thousands of spins): 16 s on 16 vCPUs (AMD EPYC).", "Together these used 17 vCPU-hours."]}}